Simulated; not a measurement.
{"formula": "Gd2(CN2)NBr", "space_group": "Cmmm", "property": "band gap", "method": {"name": "HSE06, without phonons or spin–orbit coupling", "program": "dft", "known_error": "In our tests on 150 semiconductors to which it gave 1 to 4 eV, HSE06 missed the measured gap by 0.3 eV on average, and was up to about 1 eV too narrow in ionic ones."}, "notes": ["Whether the gap is direct is judged in the zone of the magnetic cell, which is twice as large as the crystal's primitive cell and folds its bands.", "HSE06 with spin–orbit coupling isn't set up here for magnets.", "The remaining notes are on the crystal's structure and ground state.", "r²SCAN can choose the wrong magnetic order, or give one to a crystal that really has none."], "caution": "The crystal's structure or ground state is in some doubt; see the notes after the results.", "structure": {"cell": {"a": 9.314, "b": 13.211, "c": 3.777}, "sites": [["Gd", "4g", 0.2187, 0, 0], ["Gd", "4j", 0, 0.3668, 0.5], ["C", "4e", 0.25, 0.25, 0], ["N", "4h", 0.3463, 0, 0.5], ["N", "8p", 0.1705, 0.324, 0], ["Br", "4j", 0, 0.1267, 0.5]], "relaxed_in": "r²SCAN", "starting_structure": "a calculated one, made by putting other elements into a structure from the Materials Project or the Crystallography Open Database and relaxing it with the learned potential PET-OMat"}, "values": {"band_gap_eV": 2.76, "gap_type": "direct", "least_direct_gap_eV": 2.76, "band_gap_with_spin_orbit_eV": null}, "ground_state": {"method": "r²SCAN", "program": "dft", "energy_above_hull_meV_per_atom": 0, "band_gap_eV": 2.08, "magnetic_order": "antiferromagnetic", "kind_of_order_is_decided_in_this_method": false}, "notes_on_the_results": {"notes": ["The remaining notes are on the crystal's structure and ground state.", "The magnetic order is undecided, since the lowest states are too close to rank with confidence."]}, "run_times": {"this_property": ["HSE06 single point with band energies (28 atoms, 16 k-points, bands at 3 k-points, spin-polarised): 50 s on 16 vCPUs (AMD EPYC)."]}}